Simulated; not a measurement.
{"formula": "WS2", "space_group": "P6_3/mmc", "property": "point defect", "of": {"defect": "C on S's site"}, "method": {"name": "DD-RSH-CAM supercell at one k-point, with the atoms relaxed from where r²SCAN+rVV10 left them after a search in PBEsol, and corrected for its size, with r²SCAN+rVV10's changes of energy in a larger supercell of 114 atoms", "program": "VASP 6.6.1, with our DFT code for the band gap and the permittivities, our DFT code for the step to the valence-band top and the gap's change on relaxing, and pydefect 0.10.1 for the correction", "known_error": "This sort of defect wasn't checked systematically, but donors' levels deeper than 0.1 eV were 0.4 eV from measured ones on average, and anion vacancies' 0.2 eV; those tests had no larger supercell and no relaxation in the hybrid. This method failed a later check on impurities of many sorts, though it would have passed without the cases in Ge. It missed 6 of 24 measured levels, and we allowed at most a fifth. With each missed one put at a band edge, it was off by 19% of the gap on average, and a guess of mid-gap by 28%. That leaves out 82 more, which it hadn't settled or hadn't been run for. Of the 17 in hosts other than Ge it missed 3, and was off by 14%, against that guess's 25%. Any check of this hybrid's levels against measurement, here or in the notes, used r²SCAN's step from the supercell's highest filled level to the valence-band top. None was repeated with the hybrid's own step, which is used here. That step is calculated in our DFT code, and is taken to be the same in VASP."}, "notes": ["Charges from 0 to −2 were calculated, in a supercell of 54 atoms whose images lie 9.5 Å apart. There, at one mean-value k-point, away from Γ, VASP relaxed nine defect structures with PBEsol, and then, with r²SCAN+rVV10, the best at each charge that the defect held. A relaxation stops, often at its first step in the second functional, once it is predicted to gain under 4 meV more in the first or 8 meV in the second, and that gain is counted. One that runs out of steps may have up to 50 meV left. The size correction (after Kumagai and Oba) uses a static permittivity of 5.4 to 13.3 by axis.", "Only the nearest neighbours are listed, so longer bonds may be left out.", "The remaining notes are on the crystal's structure and ground state.", "The gap in r²SCAN+rVV10 is typically 20 to 30% too narrow, by our tests."], "structure": {"cell": {"a": 3.17, "c": 12.492}, "sites": [["W", "2c", "1/3", "2/3", 0.25], ["S", "4f", "1/3", "2/3", 0.6249]], "relaxed_in": "r²SCAN+rVV10", "starting_structure": "a measured one from the Crystallography Open Database"}, "values": {"host_band_gap_eV": 1.61, "stable_charges": [0, -1], "further_charges_may_be_stable": true, "transition_levels": [{"charges": "0/-1", "above_valence_band_eV": 0.72, "below_conduction_band_eV": 0.89}], "capture_of_a_carrier": {"charge_before": 0, "captures": "electron", "zero_phonon_line_eV": 0.89, "relaxation_energy_eV": 0.08, "mean_phonon_energy_meV": 67, "huang_rhys_factor": null, "classical_barrier_to_nonradiative_capture_eV": null, "emission_peak_if_radiative_eV": 0.8, "emission_width_at_300_K_eV": 0.19}}, "ground_state": {"method": "r²SCAN+rVV10", "program": "our DFT code", "energy_above_hull_meV_per_atom": 0, "magnetic_order": "none"}, "notes_on_the_results": {"notes": ["VASP then relaxed the perfect cell and three of the defect's structures in DD-RSH-CAM, on the same lattice but without dispersion forces. The perfect cell's atoms moved by up to 0.02 Å, which gained 0.17 eV, and the defect's structures were given the same moves beforehand. The valence-band top is the perfect cell's highest level, moved by DD-RSH-CAM's own step from its k-point to the true top, and the gap of 1.6 eV is DD-RSH-CAM's by our DFT code. These values leave out spin–orbit coupling, which narrows the ground state's gap by 0.05 eV. The step from the perfect cell's highest filled level to the valence-band top is 0.38 eV, by two DD-RSH-CAM runs in our DFT code: the relaxed perfect supercell at its one k-point, and the crystal's own cell on a k-mesh, with its atoms given that part of the supercell's moves which keeps the crystal's symmetry. Having only one k-point shifts that level, usually downwards through the exact exchange, and counting the step from it cancels that error. DD-RSH-CAM's share of exact exchange falls from 100% at short range to 9% at long range, which is the inverse of the crystal's electronic permittivity, and is half way between at 0.3 Å. Where a band edge is made of d levels whose shell isn't full, DD-RSH-CAM's gap can be far too wide: by 1 to 3 eV in the monoxides from MnO to NiO (Liu et al., 2020, J. Phys.: Condens. Matter 32, 015502). In our tests it is 0.7 eV too wide in TiO₂, whose shell is empty, and in LiCoO₂, whose cobalt has no moment, it is 6.5 eV where HSE06 gives 4.2.", "With r²SCAN+rVV10, VASP also relaxed the states that are stable or nearly so in a larger supercell, of 114 atoms whose images lie 13.8 Å apart, and corrected them likewise. That changed their energies by +0.04 eV at 0 and −0.06 eV at −1. DD-RSH-CAM wasn't run in that cell, and its energies at those charges are given the same changes.", "As the Fermi level rises through the gap, the defect's charge goes from 0 to −1. (0/−1) lies 0.72 eV above the valence-band top and 0.89 eV below the conduction-band bottom. No positive state was found to be stable in the gap.", "Counting from the valence-band top, the study from r²SCAN+rVV10's energies, in HSE06's gap of 1.6 eV, has (0/−1) at 0.66 eV. That puts (0/−1) 0.92 eV below HSE06's conduction-band bottom.", "At a charge of −1, with one unpaired electron and 46% of the atoms' spin on one C and one W, it has 3 W at 2.04 Å, where S had 3 W at 2.39 Å, and lies 0.5 Å off the site. At a charge of 0, it has 3 W at 2.02 Å, where S had 3 W at 2.39 Å, and lies 0.6 Å off the site.", "The defect's own relaxation in DD-RSH-CAM gained 0.00 eV at 0, 0.00 eV at −1 and 0.01 eV at −2.", "At a charge of 0 the defect can capture an electron from the conduction-band bottom, which frees 0.89 eV. The atoms then move, by 1.1 amu^½ Å in mass-weighted distance, and give 0.08 eV to phonons, so the emission peaks at 0.80 eV. By the forces that set off that motion, the phonons' mean energy is 67 meV. That makes the band 0.18 eV wide at half its height in the cold, and 0.19 eV at 300 K. The classical barrier to capture and the Huang–Rhys factor are too sensitive to the small forces that were left on the initial structure to be given. Any error in DD-RSH-CAM's gap passes into these energies. Stiff modes rule the phonons' mean energy, so a Huang–Rhys factor made from it would be a lower bound. This hybrid's light wasn't checked against measurement.", "No run was made at a positive charge, since the search stops where PBEsol shows no level of the defect's own for more holes, so such a state isn't ruled out.", "The functionals r²SCAN+rVV10, HSE06 and DD-RSH-CAM agree that this defect can turn negative (an acceptor level), and that it is stable at a charge of 0 and −1. A level counts here however deep it is, and needn't dope the crystal. Further charges may be stable in each. The one level that can be compared is (0/−1): r²SCAN+rVV10, HSE06 and DD-RSH-CAM put it 42%, 43% and 45% of the way up their gaps, and differ by 3% of the gap. These results aren't independent: each hybrid starts from r²SCAN+rVV10's structures and spins and tries no other charge, and r²SCAN+rVV10 takes HSE06's band edges."]}, "run_times": {"this_property": ["Our DFT code, r²SCAN DFPT permittivity and Born charges with their ground state (6 atoms, 243 k-points, further k-points of its own for the field's response): 30 s on 4 vCPUs (AMD EPYC).", "Our DFT code, RPA@r²SCAN dielectric matrix at one q-point with its ground state (6 atoms, 9 k-points, 976 empty bands, 150 eV screening cutoff): 7 s on 16 vCPUs (AMD EPYC).", "Our DFT code, DD-RSH-CAM single point (6 atoms, 243 k-points): 22 s on 16 vCPUs (AMD EPYC).", "Our DFT code, DD-RSH-CAM's screened stand-in single point with band energies (6 atoms, 243 k-points, bands at 4 k-points): 52 s on 16 vCPUs (AMD EPYC).", "Our DFT code, r²SCAN single point, 2 runs (6 atoms): 5 s (98 k-points) and 5 s (432 k-points) on 4 vCPUs (AMD EPYC).", "Our DFT code, r²SCAN single point with band energies, 4 runs (6 atoms): from 4 s (98 k-points, bands at 7 k-points) to 5 s (98 k-points, bands at 21 k-points) on 4 vCPUs (AMD EPYC), summing to 18 s.", "Our DFT code, HSE06 single point with band energies (6 atoms, 243 k-points, bands at 4 k-points): 33 s on 16 vCPUs (AMD EPYC).", "Our DFT code, r²SCAN DFPT Γ-point phonons, permittivity and Born charges with their ground state (6 atoms, 243 k-points, further k-points of its own for the field's response): 18 s on 16 vCPUs (AMD EPYC).", "pydefect, finite-size charge corrections, 11 runs: 2 to 3 s each on 4 vCPUs (AMD EPYC), summing to 25 s.", "Our DFT code, DD-RSH-CAM single point of the perfect supercell for the step to the valence-band top (54 atoms, 1 k-point): 44 s on 16 vCPUs (Intel Xeon).", "Our DFT code, DD-RSH-CAM single point with band edges, on the relaxed atoms, for the step to the valence-band top (6 atoms, 162 k-points): 27 s on 16 vCPUs (Intel Xeon).", "Our DFT code, DD-RSH-CAM single point with band edges for the step to the valence-band top (6 atoms, 162 k-points): 45 s on 16 vCPUs (Intel Xeon).", "Its runs, timed or not, include those on the perfect crystal, and the semilocal search for the defect's structures."]}}